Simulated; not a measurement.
{"formula": "Cr12BP3", "space_group": "P1", "property": "magnetic moments under pressure", "method": {"name": "r²SCAN, from cells of slightly less and more volume with the shape and atoms relaxed, at 0 K", "program": "dft", "known_error": "In our tests of r²SCAN on three strongly magnetic metals, the net moment's fall with pressure was within 12% of the measured one in two of them, but three times too small in YFe₂, and in 29 crystals whose d ln m/d ln V was 1 or more, another meta-GGA found no magnetic order in half, and typically differed by a factor of two in the rest."}, "notes": ["The remaining notes are on the crystal's structure and ground state.", "r²SCAN puts the magnetic metals Cr, Fe and Co too low in energy beside many of their compounds, so one that has been made can seem unstable, most of all where that element is among its competing phases.", "r²SCAN can give a metal moments that are too large, or that the real one lacks, and can choose the wrong order.", "r²SCAN's large moments on Cr made several metals' volumes over 5% too large in our tests."], "caution": "Some of these results are doubtful; see the notes after them.", "values": {"log_moment_slope_with_log_volume": null, "hydrostatic_bulk_modulus_GPa": null}, "structure": {"cell": {"a": 4.518, "b": 6.967, "c": 6.976, "alpha": 84.51, "beta": 71.2, "gamma": 71.64}, "sites": [["Cr", "1a", 0, 0, 0], ["Cr", "1a", 0.0138, 0.2185, 0.289], ["Cr", "1a", 0.0811, 0.1945, 0.6737], ["Cr", "1a", 0.1334, 0.5658, 0.7357], ["Cr", "1a", 0.1782, 0.7931, 0.3914], ["Cr", "1a", 0.3853, 0.4241, 0.318], ["Cr", "1a", 0.4065, 0.2714, 0.9553], ["Cr", "1a", 0.4601, 0.6559, 0.9537], ["Cr", "1a", 0.5678, -0.0104, 0.4071], ["Cr", "1a", 0.6814, 0.9281, 0.733], ["Cr", "1a", 0.7147, 0.5939, 0.5377], ["Cr", "1a", 0.8862, 0.6322, 0.1628], ["B", "1a", 0.2508, 0.8509, 0.6838], ["P", "1a", 0.4858, 0.9437, 0.097], ["P", "1a", 0.5855, 0.2677, 0.5976], ["P", "1a", 0.84, 0.3604, -0.002]], "relaxed_in": "r²SCAN", "starting_structure": "a calculated one from the Materials Project"}, "ground_state": {"method": "r²SCAN", "program": "dft", "energy_above_hull_meV_per_atom": 94, "magnetic_order": "ferrimagnetic", "kind_of_order_is_decided_in_this_method": false}, "notes_on_the_results": {"notes": ["Under pressure the cell has a strain that costs next to nothing, so no slope is given.", "Its elastic constants didn't settle whether the structure is mechanically stable, and these results are for it with its symmetry kept.", "The remaining notes are on the crystal's structure and ground state.", "Against the structure on which the magnetic orders were first compared, the lowest one's relaxation strains the crystal by up to 1.4% and shifts atoms by up to 0.15 Å."]}, "run_times": {"this_property": ["r²SCAN relaxation in a fixed cell, 7 runs (16 atoms, 486 k-points, spin-polarised): from 7.9 min (9 steps) to 29 min (17 steps) on 16 vCPUs, summing to 91 min."]}}